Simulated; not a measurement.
{"formula": "HfVCr4", "space_group": "F-43m", "property": "electric field gradients and quadrupole couplings", "method": {"name": "r²SCAN", "program": "dft", "known_error": "In our tests on 74 crystals, 83 quadrupole couplings of various elements lay typically 10% from the measured ones, and within 25% four times in five, though small ones can be far off."}, "notes": ["The gradients are for atoms at rest. Vzz is the tensor's principal value of largest size. A coupling is the size of eQVzz/h, for the isotope's tabulated quadrupole moment Q (Stone, IAEA, INDC(NDS)-0833, 2021).", "Spin–orbit coupling is left out, which can move the gradients at and beside Hf. In our tests it moved some heavy elements' by next to nothing, and Bi's in Bi₂Se₃ by over half.", "The remaining notes are on the crystal's structure and ground state.", "r²SCAN puts the magnetic metals Cr, Fe and Co too low in energy beside many of their compounds, so one that has been made can seem unstable, most of all where that element is among its competing phases."], "values": {"sites": {"Hf": {"Vzz_1e21_V_per_m2": 0.0}, "V": {"Vzz_1e21_V_per_m2": 0.0}, "Cr": {"Vzz_1e21_V_per_m2": -1.65, "asymmetry": 0.0, "Vzz_axis": "along ⟨111⟩", "isotope": "53Cr", "quadrupole_coupling_size_MHz": 5.98, "highest_NQR_line_MHz": 2.99}}}, "structure": {"cell": {"a": 6.868}, "sites": [["Hf", "4a", 0, 0, 0], ["V", "4c", 0.25, 0.25, 0.25], ["Cr", "16e", 0.6246, 0.6246, 0.6246]], "relaxed_in": "r²SCAN", "starting_structure": "a calculated one from the Alexandria database"}, "ground_state": {"method": "r²SCAN", "program": "dft", "energy_above_hull_meV_per_atom": 171, "magnetic_order": "none"}, "notes_on_the_results": {"notes": ["Among the atoms of Cr, Vzz lies along 4 different directions.", "By Löwdin's projections, Cr's d orbitals hold 5.26 electrons, and dxy + dx²−y² − (dxz + dyz)/2 − dz² is −0.04, with z along the axis of Vzz. These counts move charge from anions to cations, so they compare only between sites with like neighbours, and to about 0.03 electron. A positive imbalance makes Vzz more positive, but uneven p orbitals, which aren't counted, often outweigh it."]}, "run_times": {"this_property": ["r²SCAN single point with electric field gradients, 2 runs (6 atoms): 22 s (13×13×13 k-mesh) and 38 s (17×17×17 k-mesh) on 4 vCPUs (Intel Xeon).", "r²SCAN single point (6 atoms, 10×10×10 k-mesh): 15 s on 4 vCPUs (Intel Xeon).", "Together these used 5.0 vCPU-minutes."]}}